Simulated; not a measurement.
{"formula": "Hf3CTe", "space_group": "Cmcm", "property": "orbital make-up of the electronic states", "method": {"name": "r²SCAN, with Löwdin's projections of the states", "program": "our DFT code", "known_error": "In our tests on 61 crystals, our DFT code and VASP agreed within 0.05 eV on a centre and 1 point on a share nine times in ten, but another choice of orbitals often changes a share by 10 to 60% of itself, and typically moves a centre by 0.1 eV, or by 0.3 for an early metal's d and 0.7 for a metal's p."}, "notes": ["Our DFT code projects the states on free atoms' orbitals, made orthogonal by Löwdin's method, and our own script averages over energy, so counts and shares are approximate.", "A shell's centre is the mean energy of the middle 80% of its filled states, over all its element's atoms, and its marks are the means around their 10% and 90% points. Its count includes its share of the bonds, so a formally empty shell has one too.", "Energies are from the Fermi level, and states are counted down to −17 eV. A shell may have gaps between its marks, so its centre is a mean and needn't be a level. Weight in a distant band can pull a mark far out, and the centre too.", "Densities of states are of both spins, and are converged to about 5%, except beside narrow peaks and in dips. Those at the Fermi level are averaged over about 0.1 eV, so beside a steep edge they take in its tail.", "The rest of the states lies in shells that aren't named, such as most elements' outer s, or in no orbital, as between the atoms. Most metals' empty p shells aren't projected on, so their neighbours' counts and shares take in part of that weight.", "These states are calculated without spin–orbit coupling, which would split Hf 5d and Te 5p."], "values": {"filled_shells": {"Hf 5d": {"electrons_per_atom": 3.1, "centre_eV": -2.94, "lower_mark_eV": null, "upper_mark_eV": -0.7}, "C 2p": {"electrons_per_atom": 3.3, "centre_eV": -3.92, "lower_mark_eV": -5.6, "upper_mark_eV": -2.6}, "Te 5s": {"electrons_per_atom": 1.6, "centre_eV": -13.57, "lower_mark_eV": -14.3, "upper_mark_eV": -10.3}, "Te 5p": {"electrons_per_atom": 4.2, "centre_eV": -5.42, "lower_mark_eV": -7.1, "upper_mark_eV": -2.9}}, "states_at_the_fermi_level_per_eV_per_atom": 0.26, "mean_states_per_eV_per_atom_in_ranges_from_the_fermi_level": {"−1.5 to 0 eV": 0.43, "−0.3 to 0 eV": 0.23, "0 to 0.3 eV": 0.41, "0 to 1.5 eV": 0.57}, "shares_at_the_fermi_level_percent": {"Hf 5d": 81, "C 2p": 5, "Te 5p": 4, "Te 5s": 1, "the rest": 9}, "states_at_the_fermi_level_per_eV_per_atom_of_its_element": {"Hf 5d": 0.35, "C 2p": 0.065, "Te 5s": 0.013, "Te 5p": 0.049}}, "structure": {"cell": {"a": 3.471, "b": 11.883, "c": 8.779}, "sites": [["Hf", "4c", 0, 0.0451, 0.25], ["Hf", "8f", 0, 0.3776, 0.0531], ["C", "4a", 0, 0, 0], ["Te", "4c", 0, 0.7396, 0.25]], "relaxed_in": "r²SCAN", "starting_structure": "a calculated one from the Alexandria database"}, "ground_state": {"method": "r²SCAN", "program": "our DFT code", "energy_above_hull_meV_per_atom": 51, "magnetic_order": "none"}, "notes_on_the_results": {"notes": ["Part of Hf 5d lies far down, among the s bands, which pull its lower mark down to −8.4 eV, so that isn't given as a value.", "Within 1.5 eV of the Fermi level the density of states, per eV and atom and averaged over about 0.1 eV, is highest (0.69) at the upper end of that range. Within 1.5 eV of the Fermi level it is lowest (0.22) at −0.10 eV."]}, "run_times": {"this_property": ["Our DFT code, r²SCAN single point with density of states (10 atoms, 484 k-points, 3,200-point k-mesh for the density of states): 68 s on 16 vCPUs (Intel Xeon)."]}}